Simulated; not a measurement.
{"formula": "NaCrSi2O6", "space_group": "C2/c", "property": "relaxed structure and ground state", "method": {"name": "r²SCAN+D4", "program": "dft", "in_general": "The crystal is relaxed with density functional theory in a plane-wave PAW code, using r²SCAN+D4, with spin. That is r²SCAN, a meta-GGA functional, with the D4 correction for dispersion forces. DFT starts from a learned potential's guess (PET-MAD or PET-OMat) where that lies near the starting structure, and from the starting structure too where the guess goes far. A few collinear magnetic orders are tried wherever a moment survives, and the relaxation keeps the starting symmetry unless such an order lowers it. All this is at 0 K, for perfectly ordered crystals, without zero-point energy, spin–orbit coupling or a Hubbard U. D4 adds an attraction between pairs of atoms, whose strength goes by their elements, their numbers of neighbours and their estimated charges, and a term for triples. For many elements the pairs' strength can change abruptly with the number of neighbours, which put steps of up to 40 meV per atom in the energies of their measured crystals as we scaled the cells. Such steps turned up with Be, Na, Mg, K, Ca, Cr, Mn, Fe, Co, Ni, Rb, Sr, Tc, Ru, Pd, In, Sn, Cs, Ba, Eu, Re, Os, Tl and Pb, though seldom with some of them. Smaller ones, of up to about 7 meV per atom, also turned up with some of the other elements, most often Mo and W."}, "notes": ["The dispersion term of r²SCAN+D4 can change abruptly with an atom's number of neighbours. As we scaled measured crystals' cells, this put steps of up to 18 meV per atom in the energies of some with Na, and of up to 41 meV per atom in the energies of some with Cr. We didn't check this crystal or its elements' references for such a step. One could make its cell and energy wrong."], "caution": "Some of these results are doubtful; see the notes after them.", "structure": {"cell": {"a": 9.558, "b": 8.682, "c": 5.263, "beta": 107.61}, "sites": [["Na", "4e", 0, 0.2002, 0.25], ["Cr", "4e", 0, 0.592, 0.25], ["Si", "8f", 0.207, 0.0918, 0.7649], ["O", "8f", 0.1138, 0.4197, 0.1375], ["O", "8f", 0.1394, 0.2598, 0.6935], ["O", "8f", 0.146, 0.0104, 0.9904]], "relaxed_in": "r²SCAN+D4", "starting_structure": "a measured one from the Crystallography Open Database", "before_relaxation": {"space_group": "C2/c", "cell": {"a": 9.572, "b": 8.709, "c": 5.268, "beta": 107.5}, "sites": [["Na", "4e", 0, 0.2001, 0.25], ["Cr", "4e", 0, 0.5923, 0.25], ["Si", "8f", 0.2074, 0.0918, 0.7657], ["O", "8f", 0.1137, 0.4216, 0.1366], ["O", "8f", 0.1395, 0.2589, 0.6967], ["O", "8f", 0.1471, 0.0095, 0.9908]]}}, "values": {"volume_Å3_per_atom": 10.41, "density_g_per_cm3": 3.62, "formation_energy_eV_per_atom": -2.819, "band_gap_eV": 2.95, "least_direct_gap_eV": 3.0, "magnetic_order": "ferromagnetic", "net_spin_moment_μB_per_formula_unit": 3.0, "largest_atomic_spin_moment_μB": 2.4}, "measured": ["Measured at an unlisted temperature: a = 9.572 Å, b = 8.709 Å, c = 5.268 Å and β = 107.50° (Origlieri et al., American Mineralogist 88, 1025, 2003; COD 9003044). The relaxed volume is 0.6% smaller. In the measured cell, the relaxed fractional coordinates put every atom within 0.02 Å of its measured place."], "notes_on_the_results": {"notes": ["Relaxed NaCrSi₂O₆: space group C2/c, 20 atoms in the primitive cell, 10.41 Å³ per atom, 3.62 g/cm³", "Neighbours: Na has 8 O (6 at 2.36 to 2.41 and 2 at 2.77 Å). Cr has 6 O (2 at 1.94, 2 at 2.00 and 2 at 2.04 Å) [CrO₆ octahedron, angles 81 to 97°]. Si has 4 O (1 at 1.59, 1 at 1.63 and 2 at 1.64 Å) [SiO₄ tetrahedron, angles 106 to 116°]. O1 has 1 Si at 1.64 Å, 2 Cr at 2.00 and 2.04 Å and 1 Na at 2.36 Å. O2 has 1 Si at 1.59 Å, 1 Cr at 1.94 Å (Si–O–Cr 145°) and 1 Na at 2.37 Å. O3 has 2 Si at 1.63 and 1.64 Å (140° apart) and 2 Na at 2.41 and 2.77 Å. The shortest Na–Si distance is 2.98 Å, Si–Si 3.08 Å, Cr–Cr 3.08 Å, Cr–Si 3.17 Å and Na–Cr 3.19 Å.", "Formation energy: −2.819 eV per atom, from bcc Na (space group Im-3m), antiferromagnetic bcc Cr (space group Im-3m), Si (space group Fd-3m) and O₂ molecules.", "Magnetism: undecided, since the lowest states are too close to rank with confidence. One has opposed spins and no net moment, and the results here are for another, which is ferromagnetic, with a net moment of 3.00 μB per formula unit (μ₀M = 0.336 T). The moments within atomic spheres, whose radii are about 0.4 of each atom's shortest bond and so grow with it, are Cr 2.40 μB.", "This is the lowest state found from 11 collinear starts. On the structure relaxed from parallel spins, rougher runs with fewer k-points give the states these energies in meV per Cr, by the share of Cr–Cr pairs that are opposed: parallel, 0; none at 3.08 Å and half at 5.45 Å, +0.3; half at 3.08 Å and half at 5.45 Å, +0.5; none at 3.08 Å and all at 5.45 Å, +0.7; all at 3.08 Å and all at 5.45 Å, +1.0. With the full k-points, and relaxed only where that promised a gain, the best other state lies 0.3 meV per Cr higher. The gap depends on the order: in r²SCAN+D4 and on the same k-points, the other state, with opposed spins and no net moment, has a gap that is 0.11 eV wider. In the rougher runs, an opposed order at +1.4 meV per Cr has a gap in r²SCAN+D4 that is 0.31 eV wider than parallel spins'. The list leaves out further states, from +0.8 up.", "Band gap (r²SCAN+D4): 2.95 eV, indirect, from the zone-boundary point k = (0.5, 0.5, 0) to a point near k = (0, 0.01, 0.43). Both edges belong to the majority spin. The least direct gap within one spin is 3.00 eV, at a point near k = (0.05, 0, −0.45). Here k is in the reciprocal axes of the conventional cell."]}, "run_times": {"this_calculation": ["r²SCAN+D4 single point, 6 runs (20 atoms): from 6 s (32 k-points, light settings) to 21 s (45 k-points, spin-polarised) on 4 vCPUs, summing to 76 s.", "r²SCAN+D4 single point, 13 runs (spin-polarised): from 6 s (40 atoms, 16 k-points, light settings) to 45 s (40 atoms, 120 k-points) on 16 vCPUs, summing to 3.1 min.", "r²SCAN+D4 relaxation, 2 runs (20 atoms, spin-polarised): 8 s (45 k-points, 6 steps) and 47 s (240 k-points, 5 steps) on 16 vCPUs.", "r²SCAN+D4 single point with band energies, 3 runs (20 atoms, 240 k-points, spin-polarised): from 26 s (bands at 64 k-points) to 30 s (bands at 106 k-points) on 16 vCPUs (Intel Xeon), summing to 85 s.", "Together these used 93 vCPU-minutes."]}}